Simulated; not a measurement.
{"material": "amorphous SiO₂/largely crystalline HfO₂ with an oxide layer of 50% Al and 50% Sn", "family": "dipole layers between amorphous silica and largely crystalline hafnia", "design": {"dopant": "Al", "codopant": "Sn", "share": 50}, "added_cations_1e14_per_cm2": {"Al": 3.63, "Sn": 3.63}, "method": "Learned potentials made this structure. NEP89 quenched the two films, and PET-MAD relaxed them, and then, with every mass set to 25 u, melted the middle of the stack at 5000 K, held it at 3200 K for 4.5 ps, cooled it to 1400 K in 9 ps and then to 100 K, and relaxed it. r²SCAN at 500 eV (PAW, Γ point, dipole correction) then relaxed it for up to 12 steps, towards 0.12 eV/Å. Atoms tagged 0 stayed where the potentials put them, and those tagged 2 moved as one body. The undoped stacks' and crystalline oxides' values were calculated beforehand in the DFT code, with the same PAW files. A threshold shift is the vacuum step of a blank, which is the same stack with a layer of HfO₂, less this stack's.", "check_against_measurements": "This method missed its check: for six elements, differences between mean shifts were 0.32 V off, where 0.25 was allowed and predicting no change gives 0.44. That supports a large change's direction, and not its size. The other quantities are unchecked. Measured with Al alone, in other stacks: +40 mV for each 10¹⁴/cm² (Suarez-Segovia et al., IEEE Electron Device Letters), and +0.12 V for 0.56 nm of its oxide (Zheng et al., IEEE Transactions on Electron Devices, 2022). No measured shift was compared for Sn.", "limits": "There is no silicon channel, gate metal or fixed charge, and the layer was put at the interface by hand. The potentials have no explicit long-range electrostatics. PET-MAD's energies favour large dipoles more than r²SCAN's do, so it probably exaggerates differences between layers. The slab's free faces can set its gap. The melt's height is fixed by an assumed volume for each oxide, which the added thickness mostly repeats.", "note": "This is one small glass. Its step scatters from glass to glass by 0.6 to 1.2 V, depending on the layer, so only the mean of many is a prediction. A state's shares are as the DFT code divides it among the atoms, and another division would give other shares.", "zero_of_the_shifts": "The blank only adds HfO₂ to HfO₂, which should shift nothing, yet its vacuum step lies 0.26 ± 0.05 V from that of the stack with no layer, for an unknown cause. So the zero of these shifts is unsure by about that much, and those from the blank were mostly more negative than the measured ones.", "threshold_shift_of_all_cells_V": {"mean": 0.034, "standard_error": 0.079, "cells": 118, "mean_from_the_stack_with_no_layer": 0.298}, "r2SCAN": {"vacuum_step_hafnia_less_silica_eV": -2.55, "slab_gap_eV": 3.077, "highest_filled_state_shares": {"Si": 0.03, "O": 0.96, "Hf": 0.0, "Al": 0.0, "Sn": 0.01}, "lowest_empty_state_shares": {"Si": 0.01, "O": 0.54, "Hf": 0.23, "Al": 0.01, "Sn": 0.21}, "threshold_shift_V": 1.928, "largest_force_left_eV_per_angstrom": 0.056, "dopants": {"Al": {"effective_coordination_number": 4.29, "oxygen_bond_angstrom": 1.799, "share_of_its_oxygens_on_Si": 0.36, "share_of_its_oxygens_on_Hf": 0.5}, "Sn": {"effective_coordination_number": 4.66, "oxygen_bond_angstrom": 1.999, "share_of_its_oxygens_on_Si": 0.44, "share_of_its_oxygens_on_Hf": 0.5}}, "Si_O_Si_bridges": 38, "oxygens_on_one_Si": 21, "O_O_bonds": 0}, "structure_from_the_learned_potentials": {"cell_angstrom": [10.5, 10.5, 29.0], "elements": "Si O O Si Si O O O O Si O O O Si O Si O Si O O O O Si O Si Si Si Si O O Si O O O Si Si Si Si O O O O Si O O O Si O O O O O O O O Si O O O O O O O O O Si O Si O Si O Si O O O Hf O O Hf O Hf Hf Hf O O Hf Hf O Hf O O O Hf O Hf O O O O O Hf Hf O O Hf O Hf O O O O O O Hf Hf O O Hf O O O O O Hf O Hf O O O Hf O Hf O O O Hf Hf O O Hf O O O O O O O O O Al Sn O O Al O Sn O O Al O Sn O O Sn Al O", "tags": "0111101011101010110111000111001100110100100001010011111111011110001000012122112121212112222112111121222122111121111221221211222222122112121121211111111111111111111111", "positions_angstrom": [[6.169, 8.598, 8.467], [0.436, 1.87, 13.193], [9.51, 3.142, 9.71], [10.244, 9.985, 10.809], [8.835, 6.826, 14.512], [3.147, 6.063, 6.708], [2.397, 6.574, 13.761], [7.966, 6.501, 5.964], [5.393, 8.081, 9.764], [8.144, 8.426, 12.065], [1.462, 5.991, 16.677], [3.481, 0.656, 8.127], [7.936, 7.644, 13.463], [1.668, 5.991, 7.398], [7.319, 1.392, 11.64], [1.436, 3.488, 6.099], [2.638, 2.282, 11.771], [1.664, 1.169, 12.484], [7.749, 8.847, 8.658], [3.55, 4.236, 15.311], [5.077, 1.122, 10.142], [3.291, 7.068, 10.88], [9.06, 3.06, 6.444], [9.16, 4.525, 7.089], [2.323, 1.757, 8.315], [0.932, 6.228, 13.134], [5.623, 4.954, 11.85], [1.966, 6.311, 10.477], [2.502, 4.258, 5.086], [5.231, 5.897, 5.308], [8.918, 7.936, 9.348], [0.567, 4.675, 13.243], [0.892, 1.212, 8.837], [1.892, 6.64, 8.878], [4.681, 7.794, 11.193], [8.979, 4.817, 18.798], [6.396, 6.218, 6.452], [4.491, 8.867, 16.303], [6.425, 4.864, 7.389], [9.197, 1.808, 7.478], [8.865, 7.436, 16.041], [5.918, 7.503, 7.307], [6.14, 3.351, 6.812], [2.119, 2.193, 6.763], [5.834, 2.175, 7.882], [2.967, 2.898, 9.24], [3.899, 4.96, 5.735], [4.299, 9.187, 11.956], [10.445, 3.09, 5.504], [4.702, 3.563, 6.063], [4.175, 8.646, 17.95], [1.947, 4.702, 10.694], [0.851, 6.769, 11.58], [10.381, 7.055, 14.052], [6.954, 4.638, 10.948], [3.005, 3.492, 10.742], [4.419, 4.176, 11.069], [9.33, 0.632, 10.04], [7.493, 2.953, 5.929], [5.488, 6.571, 11.947], [8.387, 7.403, 10.794], [10.272, 8.814, 9.656], [2.529, 0.469, 13.7], [9.209, 6.753, 8.296], [0.376, 6.528, 6.477], [5.028, 0.92, 8.546], [1.155, 0.076, 11.375], [9.854, 1.72, 8.96], [5.696, 10.062, 8.046], [9.309, 6.097, 6.847], [1.32, 4.409, 7.458], [2.767, 0.686, 15.28], [7.39, 10.173, 22.097], [7.485, 9.266, 18.364], [2.136, 2.438, 23.862], [5.64, 3.809, 22.387], [5.638, 1.446, 13.465], [7.201, 2.445, 15.274], [3.892, 6.393, 23.49], [2.496, 8.845, 19.925], [2.14, 3.808, 22.389], [5.132, 3.155, 14.843], [9.139, 9.059, 22.39], [8.009, 0.205, 14.316], [5.642, 5.248, 23.913], [7.253, 2.337, 19.76], [9.455, 9.976, 18.72], [7.388, 7.647, 21.905], [0.392, 6.394, 23.49], [0.387, 7.646, 21.905], [9.14, 7.689, 23.863], [5.586, 8.833, 20.217], [7.475, 0.573, 16.093], [5.641, 10.498, 23.912], [2.117, 4.751, 18.356], [8.575, 3.051, 12.982], [0.369, 8.64, 17.878], [9.073, 4.835, 17.134], [2.137, 7.688, 23.865], [8.976, 1.169, 19.778], [2.139, 9.058, 22.391], [7.391, 6.394, 23.489], [3.884, 7.646, 21.906], [9.221, 3.698, 20.105], [0.39, 1.145, 23.487], [0.39, 10.172, 22.099], [0.286, 2.264, 19.784], [6.236, 4.413, 16.27], [0.827, 0.424, 19.131], [0.67, 2.932, 17.937], [0.386, 2.396, 21.903], [3.079, 9.682, 16.031], [0.165, 5.348, 18.849], [10.212, 6.74, 17.302], [7.369, 7.755, 19.812], [9.14, 10.497, 23.913], [3.883, 2.396, 21.904], [3.89, 7.346, 19.722], [0.391, 4.923, 22.1], [2.14, 10.497, 23.914], [2.11, 3.204, 20.158], [5.637, 2.439, 23.858], [8.556, 6.419, 18.989], [5.59, 10.268, 18.666], [2.142, 5.246, 23.914], [3.89, 1.145, 23.488], [9.137, 2.439, 23.859], [3.89, 4.922, 22.099], [5.637, 7.689, 23.861], [9.14, 3.81, 22.387], [3.92, 3.542, 18.265], [7.39, 1.146, 23.486], [3.889, 10.172, 22.1], [9.06, 8.845, 20.303], [2.643, 5.88, 19.862], [5.639, 9.06, 22.389], [4.002, 2.298, 19.836], [7.385, 2.398, 21.902], [5.553, 3.574, 20.261], [2.186, 9.775, 18.208], [9.141, 5.248, 23.913], [3.802, 5.958, 17.575], [7.391, 4.925, 22.097], [5.669, 1.042, 20.218], [5.676, 4.282, 13.319], [7.389, 4.087, 18.697], [6.844, 9.27, 11.759], [4.596, 7.55, 15.452], [8.408, 5.281, 14.569], [0.076, 1.975, 16.535], [8.092, 3.091, 11.042], [6.702, 1.386, 17.985], [3.66, 0.659, 18.62], [7.486, 1.643, 13.445], [3.999, 1.633, 15.599], [5.512, 4.838, 18.072], [1.446, 0.955, 16.192], [5.749, 9.883, 16.421], [8.107, 4.077, 15.788], [9.752, 3.035, 15.431], [5.553, 0.239, 11.82], [9.448, 9.411, 12.089], [9.293, 0.735, 17.012], [3.193, 6.115, 15.483], [10.166, 3.314, 13.722], [5.77, 6.425, 19.331]]}, "structure_after_r2SCAN": {"cell_angstrom": [10.5, 10.5, 29.0], "elements": "Si O O Si Si O O O O Si O O O Si O Si O Si O O O O Si O Si Si Si Si O O Si O O O Si Si Si Si O O O O Si O O O Si O O O O O O O O Si O O O O O O O O O Si O Si O Si O Si O O O Hf O O Hf O Hf Hf Hf O O Hf Hf O Hf O O O Hf O Hf O O O O O Hf Hf O O Hf O Hf O O O O O O Hf Hf O O Hf O O O O O Hf O Hf O O O Hf O Hf O O O Hf Hf O O Hf O O O O O O O O O Al Sn O O Al O Sn O O Al O Sn O O Sn Al O", "tags": "0111101011101010110111000111001100110100100001010011111111011110001000012122112121212112222112111121222122111121111221221211222222122112121121211111111111111111111111", "positions_angstrom": [[6.169, 8.598, 8.467], [0.546, 1.938, 13.108], [9.587, 3.181, 9.664], [10.32, 10.021, 10.756], [8.786, 6.941, 14.457], [3.147, 6.063, 6.708], [2.407, 6.786, 13.717], [7.966, 6.501, 5.964], [5.414, 8.094, 9.786], [8.231, 8.55, 12.01], [1.566, 6.108, 16.556], [3.481, 0.656, 8.127], [7.938, 7.821, 13.422], [1.668, 5.991, 7.398], [7.241, 1.678, 11.548], [1.436, 3.488, 6.099], [2.762, 2.334, 11.74], [1.754, 1.217, 12.387], [7.749, 8.847, 8.658], [3.62, 4.357, 15.149], [5.012, 1.122, 10.141], [3.228, 7.239, 10.89], [9.06, 3.06, 6.444], [9.16, 4.525, 7.089], [2.323, 1.757, 8.315], [0.953, 6.334, 13.138], [5.668, 5.012, 11.764], [1.971, 6.37, 10.481], [2.502, 4.258, 5.086], [5.231, 5.897, 5.308], [8.943, 7.966, 9.32], [0.7, 4.768, 13.315], [0.892, 1.212, 8.837], [1.892, 6.64, 8.878], [4.671, 7.846, 11.202], [9.059, 4.929, 18.633], [6.396, 6.218, 6.452], [4.589, 8.944, 16.15], [6.425, 4.864, 7.389], [9.197, 1.808, 7.478], [8.792, 7.536, 15.992], [5.918, 7.503, 7.307], [6.14, 3.351, 6.812], [2.119, 2.193, 6.763], [5.834, 2.175, 7.882], [2.952, 2.938, 9.205], [3.899, 4.96, 5.735], [4.45, 9.224, 12.032], [10.445, 3.09, 5.504], [4.702, 3.563, 6.063], [4.282, 8.739, 17.793], [2.053, 4.771, 10.754], [0.816, 6.795, 11.568], [10.374, 7.105, 14.091], [7.035, 4.852, 10.88], [3.086, 3.54, 10.688], [4.532, 4.2, 10.929], [9.338, 0.663, 10.072], [7.493, 2.953, 5.929], [5.423, 6.599, 11.965], [8.45, 7.468, 10.793], [10.301, 8.861, 9.591], [2.59, 0.477, 13.595], [9.209, 6.753, 8.296], [0.376, 6.528, 6.477], [5.028, 0.92, 8.546], [1.242, 0.133, 11.281], [9.854, 1.72, 8.96], [5.696, 10.062, 8.046], [9.309, 6.097, 6.847], [1.32, 4.409, 7.458], [2.808, 0.735, 15.162], [7.462, 10.263, 21.919], [7.555, 9.371, 18.204], [2.208, 2.528, 23.685], [5.712, 3.899, 22.209], [5.723, 1.432, 13.49], [7.268, 2.558, 15.147], [3.964, 6.483, 23.312], [2.566, 8.92, 19.74], [2.212, 3.898, 22.212], [5.183, 3.211, 14.758], [9.211, 9.149, 22.212], [8.188, 0.4, 14.155], [5.714, 5.337, 23.736], [7.336, 2.426, 19.571], [9.532, 10.064, 18.558], [7.46, 7.737, 21.728], [0.464, 6.484, 23.312], [0.459, 7.736, 21.728], [9.211, 7.779, 23.685], [5.656, 8.946, 20.052], [7.558, 0.649, 15.906], [5.713, 10.588, 23.735], [2.186, 4.868, 18.223], [8.698, 3.192, 12.86], [0.431, 8.733, 17.7], [9.137, 4.918, 16.974], [2.209, 7.778, 23.687], [9.046, 1.27, 19.603], [2.211, 9.148, 22.213], [7.463, 6.484, 23.311], [3.956, 7.736, 21.729], [9.314, 3.809, 19.938], [0.462, 1.235, 23.31], [0.462, 10.262, 21.922], [0.355, 2.348, 19.612], [6.273, 4.477, 16.181], [0.901, 0.508, 18.98], [0.725, 3.012, 17.777], [0.458, 2.486, 21.726], [3.16, 9.739, 15.897], [0.232, 5.472, 18.669], [10.278, 6.843, 17.102], [7.438, 7.864, 19.632], [9.212, 10.587, 23.735], [3.955, 2.486, 21.726], [3.956, 7.428, 19.539], [0.463, 5.013, 21.922], [2.212, 10.586, 23.736], [2.176, 3.299, 19.999], [5.709, 2.529, 23.681], [8.624, 6.525, 18.825], [5.662, 10.375, 18.499], [2.214, 5.336, 23.737], [3.962, 1.235, 23.31], [9.209, 2.529, 23.681], [3.962, 5.012, 21.922], [5.709, 7.778, 23.683], [9.212, 3.9, 22.21], [3.97, 3.635, 18.098], [7.462, 1.235, 23.308], [3.961, 10.262, 21.922], [9.134, 8.941, 20.139], [2.691, 5.975, 19.741], [5.711, 9.15, 22.211], [4.048, 2.381, 19.654], [7.457, 2.488, 21.725], [5.606, 3.683, 20.066], [2.245, 9.867, 18.023], [9.213, 5.338, 23.735], [3.89, 6.076, 17.488], [7.463, 5.015, 21.92], [5.747, 1.157, 20.042], [5.762, 4.252, 13.192], [7.471, 4.201, 18.569], [7.034, 9.494, 11.614], [4.71, 7.617, 15.318], [8.34, 5.408, 14.455], [0.129, 2.034, 16.387], [8.145, 3.294, 10.945], [6.778, 1.496, 17.808], [3.72, 0.744, 18.468], [7.552, 1.827, 13.328], [3.987, 1.736, 15.505], [5.584, 4.918, 17.981], [1.492, 0.968, 16.098], [5.826, 9.98, 16.246], [8.152, 4.167, 15.647], [9.803, 3.11, 15.304], [5.624, 0.317, 11.793], [9.608, 9.424, 12.074], [9.355, 0.806, 16.859], [3.276, 6.223, 15.362], [10.279, 3.379, 13.616], [5.852, 6.519, 19.215]]}, "run_times": ["melt and quench of 2 cells with the learned potential PET-MAD, 64 runs (166 atoms): 2,218 to 4,771 s each on 4 vCPUs (AMD EPYC, Intel Xeon).", "r²SCAN relaxation, 128 runs (166 atoms): 93 to 1,556 s each on 16 vCPUs (AMD EPYC, Intel Xeon).", "HSE06 single point, 4 runs (166 atoms): 420 to 564 s each on 16 vCPUs (AMD EPYC)."]}